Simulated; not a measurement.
{"formula": "Sc4HfPt5", "space_group": "P4/mmm", "property": "electric field gradients and quadrupole couplings", "method": {"name": "r²SCAN", "program": "dft", "known_error": "These runs use's own PAW data, which differ from the ground state's."}, "notes": ["The gradients are for atoms at rest. Vzz is the tensor's principal value of largest size. A coupling is the size of eQVzz/h, for the isotope's tabulated quadrupole moment Q (Stone, IAEA, INDC(NDS)-0833, 2021). A site's number counts its element's sites in the structure's order.", "Spin–orbit coupling is left out, which can move the gradients at and beside Hf and Pt. In our tests it moved some heavy elements' by next to nothing, and Bi's in Bi₂Se₃ by over half."], "caution": "Some of these results are doubtful; see the notes after them.", "values": {"sites": {"Sc1": {"Vzz_1e21_V_per_m2": null}, "Sc2": {"Vzz_1e21_V_per_m2": null}, "Hf": {"Vzz_1e21_V_per_m2": 2.6, "asymmetry": 0.0, "isotope": "177Hf", "quadrupole_coupling_size_MHz": 212, "highest_NQR_line_MHz": 45.4}, "Pt1": {"Vzz_1e21_V_per_m2": 0.57, "asymmetry": 0.0, "Vzz_axis": "along c"}, "Pt2": {"Vzz_1e21_V_per_m2": -2.41, "asymmetry": 0.0, "Vzz_axis": "along c"}, "Pt3": {"Vzz_1e21_V_per_m2": 1.72, "asymmetry": 0.0, "Vzz_axis": "along c"}}}, "structure": {"cell": {"a": 3.292, "c": 16.521}, "sites": [["Sc", "2g", 0, 0, 0.2028], ["Sc", "2g", 0, 0, 0.4007], ["Hf", "1a", 0, 0, 0], ["Pt", "1d", 0.5, 0.5, 0.5], ["Pt", "2h", 0.5, 0.5, 0.0963], ["Pt", "2h", 0.5, 0.5, 0.3008]], "relaxed_in": "r²SCAN", "starting_structure": "a calculated one from the Alexandria database"}, "ground_state": {"method": "r²SCAN", "program": "dft", "energy_above_hull_meV_per_atom": 55, "magnetic_order": "none"}, "notes_on_the_results": {"notes": ["In 10²¹ V/m², Vzz comes out as −0.17 (asymmetry 0.00) at Sc1 and −0.11 (asymmetry 0.00) at Sc2. That isn't given as a value, since it changes much with the k-points.", "By Löwdin's projections in the DFT code, Pt1's d orbitals hold 9.05 electrons, and dxy + dx²−y² − (dxz + dyz)/2 − dz² is 0.00, with z along the axis of Vzz; Pt2's d orbitals hold 8.97 electrons, and dxy + dx²−y² − (dxz + dyz)/2 − dz² is −0.01, with z along the axis of Vzz; Pt3's d orbitals hold 9.05 electrons, and dxy + dx²−y² − (dxz + dyz)/2 − dz² is 0.00, with z along the axis of Vzz. These counts move charge from anions to cations, so they compare only between sites with like neighbours, and to about 0.03 electron. A positive imbalance makes Vzz more positive, but uneven p orbitals, which aren't counted, often outweigh it.", "The gradient at Pt1, Pt2 and Pt3 is what is left of large parts that cancel.", "At Hf, a coarser mesh of k-points may change the gradient by up to a quarter, or by 0.04 × 10²¹ V/m² where it is small.", "We haven't compared a gradient at Pt1, Pt2 and Pt3 with measurement, so the known error doesn't cover it."]}, "run_times": {"this_property": ["r²SCAN single point with electric field gradients (10 atoms, 2,352 k-points): 3.7 min on 4 vCPUs (Intel Xeon).", "r²SCAN single point with electric field gradients on a coarser k-mesh as a check (10 atoms, 1,024 k-points): 39 s on 4 vCPUs (Intel Xeon).", "r²SCAN single point (10 atoms, 484 k-points): 28 s on 4 vCPUs (AMD EPYC).", "Together these used 19 vCPU-minutes."]}}